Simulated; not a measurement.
{"formula": "Zr5Mn4Zn", "space_group": "P4/mmm", "property": "electric field gradients and quadrupole couplings", "method": {"name": "r²SCAN", "program": "dft", "known_error": "In our tests on 74 crystals, none a known magnet or with a U, 83 quadrupole couplings lay typically 10% from the measured ones, but small ones can be far off, and in four salts with nearly degenerate d orbitals Fe's Mössbauer splittings were mostly 1.6 to 3 times too large."}, "notes": ["The gradients are for atoms at rest. Vzz is the tensor's principal value of largest size. A coupling is the size of eQVzz/h, for the isotope's tabulated quadrupole moment Q (Stone, IAEA, INDC(NDS)-0833, 2021). A site's number counts its element's sites in the structure's order.", "The gradients are those of the magnetic state, whose order, uneven filling of the orbitals or slight distortion can give a site a gradient or an asymmetry that the structure's symmetry forbids. Where it makes a site's atoms differ, the largest is given. An NQR line leaves out the hyperfine field of that order, which would split it.", "The remaining notes are on the crystal's structure and ground state.", "r²SCAN can give a metal moments that are too large, or that the real one lacks, and can choose the wrong order.", "r²SCAN's large moments on Mn made several metals' volumes over 5% too large in our tests."], "caution": "Some of these results are doubtful; see the notes after them.", "structure": {"cell": {"a": 3.092, "c": 19.729}, "sites": [["Zr", "1a", 0, 0, 0], ["Zr", "2g", 0, 0, 0.1992], ["Zr", "2g", 0, 0, 0.4008], ["Mn", "2h", 0.5, 0.5, 0.1013], ["Mn", "2h", 0.5, 0.5, 0.3008], ["Zn", "1d", 0.5, 0.5, 0.5]], "relaxed_in": "r²SCAN", "starting_structure": "a guess, made by putting other elements into a known structure and scaling its cell"}, "values": {"sites": {"Zr1": {"Vzz_1e21_V_per_m2": -3.31, "asymmetry": 0.0, "isotope": "91Zr", "quadrupole_coupling_size_MHz": 14.1, "highest_NQR_line_MHz": 4.22}, "Zr2": {"Vzz_1e21_V_per_m2": -1.29, "asymmetry": 0.0, "isotope": "91Zr", "quadrupole_coupling_size_MHz": 5.49, "highest_NQR_line_MHz": 1.65}, "Zr3": {"Vzz_1e21_V_per_m2": -0.32, "asymmetry": 0.0, "isotope": "91Zr", "quadrupole_coupling_size_MHz": 1.35, "highest_NQR_line_MHz": 0.404}, "Mn1": {"Vzz_1e21_V_per_m2": -1.01, "asymmetry": 0.0, "Vzz_axis": "along c", "isotope": "55Mn", "quadrupole_coupling_size_MHz": 8.06, "highest_NQR_line_MHz": 2.42}, "Mn2": {"Vzz_1e21_V_per_m2": -1.38, "asymmetry": 0.0, "Vzz_axis": "along c", "isotope": "55Mn", "quadrupole_coupling_size_MHz": 11.0, "highest_NQR_line_MHz": 3.31}, "Zn": {"Vzz_1e21_V_per_m2": -3.83, "asymmetry": 0.0, "isotope": "67Zn", "quadrupole_coupling_size_MHz": 11.3, "highest_NQR_line_MHz": 3.39}}}, "ground_state": {"method": "r²SCAN", "program": "dft", "energy_above_hull_meV_per_atom": 105, "magnetic_order": "antiferromagnetic", "kind_of_order_is_decided_in_this_method": false}, "notes_on_the_results": {"notes": ["By Löwdin's projections, Mn1's d orbitals hold 5.59 electrons, and dxy + dx²−y² − (dxz + dyz)/2 − dz² is −0.03, with z along the axis of Vzz; Mn2's d orbitals hold 5.58 electrons, and dxy + dx²−y² − (dxz + dyz)/2 − dz² is −0.07, with z along the axis of Vzz. These counts move charge from anions to cations, so they compare only between sites with like neighbours, and to about 0.03 electron. A positive imbalance makes Vzz more positive, but uneven p orbitals, which aren't counted, often outweigh it.", "At Zr1, Zr2, Zr3 and Zn, a coarser mesh of k-points may change the gradient by up to a quarter, or by 0.04 × 10²¹ V/m² where it is small.", "The remaining notes are on the crystal's structure and ground state.", "The crystal's relaxation moved far from the starting structure.", "The magnetic order is undecided, since the lowest states are too close to rank with confidence."]}, "run_times": {"this_property": ["r²SCAN single point with electric field gradients, 2 runs (20 atoms, spin-polarised): 45 s (242 k-points) and 78 s (484 k-points) on 16 vCPUs (AMD EPYC).", "r²SCAN single point (20 atoms, 242 k-points, spin-polarised): 63 s on 16 vCPUs (AMD EPYC).", "Together these used 50 vCPU-minutes."]}}